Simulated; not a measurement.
{"formula": "AgAuCl4", "space_group": "C2/c", "property": "point defect", "of": {"defect": "Ag vacancy"}, "method": {"name": "r²SCAN+rVV10 supercell at one k-point, searched from several starting structures in PBEsol, corrected for its size, and set against HSE06's band edges", "program": "VASP 6.6.1, with our DFT code for the band edges and the permittivity, and pydefect 0.10.1 for the correction", "known_error": "This sort of defect wasn't checked systematically, but donors' levels deeper than 0.1 eV were 0.4 eV from measured ones on average, and anion vacancies' 0.6 eV, and localised holes were up to 0.8 eV too deep; formation energies were 0.5 eV off for Schottky and Frenkel pairs, nearly all in halides, and a like calculation of neutral oxygen vacancies was 0.8 eV off."}, "notes": ["Charges from +1 to −1 were calculated, in a supercell of 60 atoms whose images lie 11.8 Å apart. There, at one mean-value k-point, away from Γ, VASP relaxed six defect structures with PBEsol, and then, with r²SCAN+rVV10, the best at each charge that the defect held. A relaxation stops, often at its first step in the second functional, once it is predicted to gain under 4 meV more in the first or 8 meV in the second, and that gain is counted. One that runs out of steps may have up to 50 meV left. The size correction (after Kumagai and Oba) uses a static permittivity of 5.8 to 8.4 by axis.", "The remaining notes are on the crystal's structure and ground state.", "r²SCAN+rVV10 puts Cu's and Ag's filled d levels too high, so such a compound's gap is typically 1 to 2 eV too narrow, and can close."], "caution": "Some of these results are doubtful; see the notes after them.", "structure": {"cell": {"a": 12.405, "b": 4.024, "c": 13.041, "beta": 117.84}, "sites": [["Ag", "4e", 0, 0.4836, 0.25], ["Au", "4a", 0, 0, 0], ["Cl", "8f", 0.1206, 0.016, 0.4087], ["Cl", "8f", 0.1404, 0.3197, 0.6502]], "relaxed_in": "r²SCAN+rVV10", "starting_structure": "a measured one from the Crystallography Open Database"}, "values": {"host_band_gap_eV": 1.77, "stable_charges": [0, -1], "further_charges_may_be_stable": true, "transition_levels": [{"charges": "0/-1", "above_valence_band_eV": 0.87, "below_conduction_band_eV": 0.91, "kind": "hole localised at the defect"}], "formation_energy_with_fermi_level_at_valence_band_top_eV": {"0": 0.81, "-1": 1.67}, "formation_energy_with_fermi_level_in_mid_gap_eV": 0.79, "growth_for_these_energies": {"chemical_potentials_from_elements_at_0_K_eV": {"Ag": -0.65}, "in_equilibrium_with": ["elemental Au", "solid AgCl from the Materials Project"]}, "unpaired_electrons": {"0": 1, "-1": 0}, "capture_of_a_carrier": {"charge_before": 0, "captures": "electron", "zero_phonon_line_eV": 0.91, "relaxation_energy_eV": 0.33, "mean_phonon_energy_meV": 23, "huang_rhys_factor": 14.6, "classical_barrier_to_nonradiative_capture_eV": 0.25, "emission_peak_if_radiative_eV": 0.57, "emission_width_at_300_K_eV": 0.32}}, "ground_state": {"method": "r²SCAN+rVV10", "program": "our DFT code", "energy_above_hull_meV_per_atom": 0, "magnetic_order": "none"}, "notes_on_the_results": {"notes": ["Aligned by the mean electrostatic potential, HSE06's valence-band top lies 0.74 eV below r²SCAN+rVV10's, and its conduction-band bottom 0.36 eV above r²SCAN+rVV10's, whose gap is 0.67 eV with the supercell's settings. These values leave out spin–orbit coupling, which widens the ground state's gap by 0.03 eV. Unless it is said below, a deep level stays put while those edges move, so its depth changes by that edge's shift.", "At the level (0/−1) the hole is localised on a single Ag (one with 6 Cl neighbours). Its energy is taken from the orbital that it empties, in the distorted cell with that orbital filled, since r²SCAN would spread it out, and moves with the valence-band top from r²SCAN to HSE06. It isn't known whether the defect can turn positive, since no starting structure put a second hole into the first one's distortion.", "At a charge of −1, its 6 nearest Cl (at first 2.68 to 2.87 Å away) move about 0.05 Å outwards. At a charge of 0 the defect has the localised hole. 56% of its orbital is on one Ag, with 37% in all on four Cl nearby. The Ag's 6 bonds to Cl, of 2.72 to 2.78 Å, change by between −0.21 and +0.07 Å.", "By these energies the crystal can't form from Cl₂ at 1000 K and 1 bar (−1.20 eV for Cl), so the growth that needs the least of that gas is taken, whether or not it is the best.", "At a charge of 0 the defect can capture an electron from the conduction-band bottom, which frees 0.91 eV. The atoms then move, by 4.0 amu^½ Å in mass-weighted distance, and give 0.33 eV to phonons, so the emission peaks at 0.57 eV. Of that relaxation, 0.08 eV is the correction for the cell's size, mostly for the ions' polarisation beyond it. The motion and its forces are only those within the cell. By the forces that set off that motion, the phonons' mean energy is 23 meV, and so the Huang–Rhys factor is 15. That makes the band 0.20 eV wide at half its height in the cold, and 0.32 eV at 300 K. The two states' parabolas cross 0.25 eV up, which is the classical barrier to capture without light. Any error in HSE06's gap passes into these energies. Stiff modes rule the phonons' mean energy, so the Huang–Rhys factor is a lower bound. In our tests in GaN, this method's emission peaks were 0.15 to 0.9 eV too low.", "With the Fermi level less than 0.10 eV below the conduction-band bottom its energy is below zero, so it would form until it had pushed the Fermi level back."]}, "run_times": {"this_property": ["Our DFT code, r²SCAN single point, 2 runs (12 atoms): 18 s (36 k-points) and 40 s (162 k-points) on 4 vCPUs (AMD EPYC).", "Our DFT code, r²SCAN single point with band energies (12 atoms, 108 k-points, bands at 146 k-points): 13 s on 16 vCPUs (AMD EPYC).", "Our DFT code, r²SCAN single point with band energies (12 atoms, 108 k-points, bands at 5 k-points): 27 s on 4 vCPUs (AMD EPYC).", "Our DFT code, HSE06 single point with band energies (12 atoms, 64 k-points, bands at 1 k-point): 3.6 min on 16 vCPUs (Intel Xeon).", "Our DFT code, r²SCAN single point with band energies (12 atoms, 100 k-points, bands at 4 k-points): 12 s on 4 vCPUs (Intel Xeon).", "Our DFT code, r²SCAN DFPT Γ-point phonons, permittivity and Born charges with their ground state (12 atoms, 162 k-points, further k-points of its own for the field's response): 90 s on 16 vCPUs (Intel Xeon).", "pydefect, finite-size charge corrections, 11 runs: 2 to 4 s each on 4 vCPUs, summing to 31 s.", "Its runs, timed or not, include those on the perfect crystal, and any on an element, but not those behind its hull of competing phases."]}}